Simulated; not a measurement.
{"formula": "CdI", "space_group": "P-3m1", "property": "electric field gradients and quadrupole couplings", "method": {"name": "r²SCAN+rVV10", "program": "dft", "known_error": "In our tests on 74 crystals, 83 quadrupole couplings of various elements lay typically 10% from the measured ones, and within 25% four times in five, though small ones can be far off."}, "notes": ["The gradients are for atoms at rest. Vzz is the tensor's principal value of largest size. A coupling is the size of eQVzz/h, for the isotope's tabulated quadrupole moment Q (Stone, IAEA, INDC(NDS)-0833, 2021).", "Spin–orbit coupling is left out, which can move the gradients at and beside I. In our tests it moved some heavy elements' by next to nothing, and Bi's in Bi₂Se₃ by over half.", "The remaining notes are on the crystal's structure and ground state.", "The gap of a halide in r²SCAN+rVV10 is typically 25 to 35% too narrow, by our tests.", "With spin–orbit coupling a gap in r²SCAN+rVV10 is usually too narrow, so it needn't be nearer the real one than the gap without."], "structure": {"cell": {"a": 4.26, "c": 9.432}, "sites": [["Cd", "2c", 0, 0, 0.1408], ["I", "2d", "1/3", "2/3", 0.3162]], "relaxed_in": "r²SCAN+rVV10", "starting_structure": "a calculated one from the Alexandria database"}, "values": {"sites": {"Cd": {"Vzz_1e21_V_per_m2": -14.2, "asymmetry": 0.0}, "I": {"Vzz_1e21_V_per_m2": -3.56, "asymmetry": 0.0, "Vzz_axis": "along c", "isotope": "127I", "quadrupole_coupling_size_MHz": 59.3, "highest_NQR_line_MHz": 17.8}}}, "ground_state": {"method": "r²SCAN+rVV10", "program": "dft", "energy_above_hull_meV_per_atom": 57, "magnetic_order": "none"}, "notes_on_the_results": {"notes": ["By Löwdin's projections, I's p orbital along the axis of Vzz holds 1.88 electrons, and the two across it 1.86 each on average. These counts move charge from anions to cations, so they compare only between sites with like neighbours, and to about 0.03 electron. In our tests an imbalance of under 0.2 electron followed the gradient poorly.", "The remaining notes are on the crystal's structure and ground state.", "The crystal's relaxation began in space group C2/m with 4 atoms in the primitive cell, and ended within 0.03 Å of the higher symmetry of space group P-3m1."]}, "run_times": {"this_property": ["r²SCAN+rVV10 single point with electric field gradients (4 atoms, 240 k-points): 21 s on 4 vCPUs (Intel Xeon).", "r²SCAN+rVV10 single point (4 atoms, 240 k-points): 19 s on 4 vCPUs (Intel Xeon).", "Together these used 2.7 vCPU-minutes."]}}